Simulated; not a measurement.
{"formula": "Ce2PmSm3N6", "space_group": "C2/m", "property": "relaxed structure and formation energy", "method": {"name": "r²SCAN", "program": "our DFT code", "known_error": "On compounds of trivalent lanthanides with 4f in the core in our tests, it missed measured volumes by 1.5% and five formation enthalpies by 0.1 eV per atom on average. Its competing phases and elements may have used any of our builds. Put on one zero, their energies agreed within 0.13 meV per atom in nine of ten, but about one magnetic run in fifty ended in another state."}, "notes": ["A learned potential took the relaxation's first steps, and DFT finished it. No distortion of lower symmetry was looked for, except any that an order of spins or orbitals brings, so the crystal may be unstable against one.", "The hull is built from a list of measured and predicted phases of these elements, in the same method. Most of those were relaxed by a learned potential and then loosely by DFT, which in a few left the potential's cell as it was.", "The density takes Pm's mass number as 145.", "The states at the Fermi level are averaged over about 0.1 eV.", "A label such as Sm1 counts that element's sites, in the structure's order.", "The formation energy is relative to fcc Ce, double hcp Pm, rhombohedral Sm and N₂ molecules.", "Our list of phases has no other structure of this formula, so none was compared.", "Pm and Sm are calculated as trivalent, with their 4f electrons held in the core, so those moments and levels are left out. Their PAW files are pslibrary's, regenerated with an added f projector that was set by agreement with VASP.", "Holding 4f in the core leaves false steps in formation energy from one lanthanide to the next. The energy above the hull mostly cancels these steps. r²SCAN leaves the 4f electron of trivalent Ce at the Fermi level, which can make an insulator a metal. A partly filled 4f shell has several states in r²SCAN, and a calculation can end in one that is up to 0.1 eV per atom above the lowest. A frozen 4f shell overstates the lanthanides' contraction.", "Promethium has no stable isotope, so this crystal is radioactive.", "r²SCAN can give a metal moments that are too large, or that the real one lacks, and can choose the wrong order.", "The moment on Ce is the spin alone, without the orbital moment, which opposes the spin and is usually larger."], "caution": "Some of these results are doubtful; see the notes after them.", "values": {"formation_energy_eV_per_atom": -1.733, "energy_above_hull_meV_per_atom": 0, "band_gap_eV": 0.0, "states_at_fermi_level_per_eV_per_atom": 0.39, "unenhanced_sommerfeld_coefficient_mJ_per_K2_per_mol_of_atoms": 0.92, "density_g_per_cm3": 8.19, "volume_Å3_per_atom": 16.22, "magnetic_order_without_the_4f_moments_of_Pm_and_Sm": "antiferromagnetic", "kind_of_order_is_decided_in_this_method": false, "net_moment_without_the_4f_moments_of_Pm_and_Sm_μB_per_formula_unit": 0.0, "dimensions_of_bonding": 3, "is_polar": false, "nearest_neighbours_Å": {"Ce–N": 2.5, "Sm–N": 2.51, "Pm–N": 2.55}, "neighbours": {"Ce": "6 N (4 at 2.50 and 2 at 2.51 Å), 3 Pm at 3.58 Å, 3 Ce at 3.58 Å and 6 Sm at 3.58 Å [CeN₆ octahedron]", "Pm": "6 N at 2.55 Å, 6 Ce at 3.58 Å and 6 Sm at 3.58 Å [PmN₆ octahedron]", "Sm1": "6 N (2 at 2.51 and 4 at 2.56 Å), 6 Sm at 3.58 Å, 2 Pm at 3.58 Å and 4 Ce at 3.58 Å [SmN₆ octahedron]", "Sm2": "6 N (2 at 2.51 and 4 at 2.56 Å), 6 Sm at 3.58 Å, 4 Ce at 3.58 Å and 2 Pm at 3.58 Å [SmN₆ octahedron]", "N1": "2 Ce at 2.51 Å, 3 Sm (1 at 2.51 and 2 at 2.56 Å) and 1 Pm at 2.55 Å", "N2": "2 Ce at 2.50 Å, 3 Sm (1 at 2.51 and 2 at 2.56 Å) and 1 Pm at 2.55 Å"}, "lowest_mixture_of_other_formulas": [{"formula": "CeSm5N6", "space_group": "C2/m", "share_of_atoms": 0.5, "formation_energy_eV_per_atom": -1.754, "structure_is_from": "Alexandria"}, {"formula": "CePmN2", "space_group": "R-3m", "share_of_atoms": 0.333, "formation_energy_eV_per_atom": -1.7, "structure_is_by_analogy": true}, {"formula": "CeSmN2", "space_group": "R-3m", "share_of_atoms": 0.167, "formation_energy_eV_per_atom": -1.733, "structure_is_by_analogy": true}], "energy_above_that_mixture_meV_per_atom": 0}, "structure": {"cell": {"a": 6.199, "b": 10.736, "c": 6.202, "beta": 109.46}, "sites": [["Ce", "4g", 0, 0.3333, 0], ["Pm", "2a", 0, 0, 0], ["Sm", "2d", 0, 0.5, 0.5], ["Sm", "4h", 0, 0.1669, 0.5], ["N", "4i", 0.2569, 0, 0.7524], ["N", "8j", 0.2481, 0.3303, 0.7535]], "relaxed_in": "r²SCAN", "before_relaxation": {"source": "a calculated one from the Alexandria database", "space_group": "C2/m", "cell": {"a": 6.203, "b": 10.746, "c": 6.198, "beta": 109.49}, "sites": [["Ce", "4g", 0, 0.3332, 0], ["Pm", "2a", 0, 0, 0], ["Sm", "2d", 0, 0.5, 0.5], ["Sm", "4h", 0, 0.1667, 0.5], ["N", "4i", 0.2607, 0, 0.7565], ["N", "8j", 0.2482, 0.3291, 0.7571]]}}, "notes_on_the_results": {"notes": ["Through its 6 N, Ce shares edges with 3 Ce, 3 Pm and 6 Sm, and corners with 6 Sm. Through its 6 N, Pm shares edges with 6 Ce and 6 Sm, and corners with 6 Sm. Through its 6 N, each Sm shares edges with 4 Ce, 2 Pm and 6 Sm, and corners with 4 Ce and 2 Pm.", "The magnetic order is undecided, since the lowest states are too close to rank with confidence."]}, "run_times": {"relaxation_and_ground_state": ["The learned potential PET-OMat, first guess at the structure, which DFT may not use (12 atoms): 10 s on 4 vCPUs (AMD EPYC).", "Our DFT code, r²SCAN single point, 3 runs (12 atoms): from 22 s (60 k-points, spin-polarised) to 28 s (192 k-points, light settings) on 4 vCPUs (Intel Xeon), summing to 73 s.", "Our DFT code, r²SCAN single point, 20 runs: from 6 s (12 atoms, 192 k-points, spin-polarised, light settings) to 1.7 min (24 atoms, 256 k-points, spin-polarised) on 16 vCPUs, summing to 12 min.", "Our DFT code, r²SCAN relaxation, 2 runs (12 atoms, 6×6×6 k-mesh, 5 steps): 13 s and 40 s (spin-polarised) on 16 vCPUs (Intel Xeon).", "Our DFT code, r²SCAN single point (12 atoms, 192 k-points, spin-polarised, light settings): 81 s on 16 vCPUs (Intel Xeon).", "Our DFT code, r²SCAN single point with band energies (24 atoms, 256 k-points, bands at 180 k-points, spin-polarised): 2.7 min on 16 vCPUs (Intel Xeon).", "Together these used 4.5 vCPU-hours."]}}